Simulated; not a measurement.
{"formula": "K4As2Se5", "space_group": "P2_1/c", "property": "refractive index and optical absorption", "method": {"name": "r²SCAN+rVV10 by independent particles, moved to HSE06's gap, without excitons, local fields, phonons or spin–orbit coupling", "program": "dft", "known_error": "In our tests on 54 crystals with direct gaps over 1.2 eV, it missed the refractive index measured below the gap by 3% on average, while Abbe numbers were about a quarter too high, and absorption near the edge was often only half the measured."}, "notes": ["Local fields, which are strong in a molecule or a molecular ion, would lower the index most along its bonds, and can halve the birefringence.", "The onsets share the error of HSE06's gap. In our tests on 150 semiconductors to which it gave 1 to 4 eV, HSE06 missed the measured gap by 0.3 eV on average, and was up to about 1 eV too narrow in ionic ones.", "Coordinates of k are in the reciprocal axes of the conventional cell.", "The remaining notes are on the crystal's structure and ground state.", "The gap in r²SCAN+rVV10 is typically 20 to 30% too narrow, by our tests."], "values": {"refractive_index_at_long_wavelengths": 2.27, "electronic_permittivity": 5.17, "refractive_index_at_589_nm": 2.99, "refractive_index_at_589_nm_by_polarisation": {"at 16° from a": 2.52, "along b": 2.81, "at 16° from c": 3.62}, "birefringence_at_long_wavelengths": 0.1, "birefringence_at_589_nm": 1.106, "abbe_number": null, "onset_of_direct_absorption_at_1_per_μm_eV": 2.08, "onset_above_band_gap_eV": 0.02, "onset_of_direct_absorption_at_10_per_μm_eV": 2.19, "direct_absorption_at_589_nm_per_μm": 4.7, "efficiency_of_an_ideal_solar_cell_0.5_μm_thick_by_direct_absorption_percent": 20.9}, "structure": {"cell": {"a": 7.605, "b": 22.793, "c": 9.561, "beta": 122.3}, "sites": [["K", "4e", 0.2368, 0.155, 0.4908], ["K", "4e", 0.2484, 0.5397, 0.996], ["K", "4e", 0.2489, 0.5474, 0.496], ["K", "4e", 0.2539, 0.7453, 0.4985], ["As", "4e", 0.1535, 0.1428, 0.859], ["As", "4e", 0.3558, 0.148, 0.1735], ["Se", "4e", 0.1994, 0.6431, 0.7333], ["Se", "4e", 0.2368, 0.2303, 0.7776], ["Se", "4e", 0.2429, 0.0614, 0.7593], ["Se", "4e", 0.2632, 0.0581, 0.2391], ["Se", "4e", 0.3006, 0.6421, 0.2602]], "relaxed_in": "r²SCAN+rVV10", "starting_structure": "a calculated one from the Materials Project"}, "ground_state": {"method": "r²SCAN+rVV10", "program": "dft", "energy_above_hull_meV_per_atom": 0, "magnetic_order": "none"}, "notes_on_the_results": {"notes": ["Every transition is moved up by 0.50 eV, which makes the least direct gap 2.08 eV, as in HSE06. That is also its band gap, to within 0.02 eV.", "The transition across r²SCAN+rVV10's least direct gap, at a point near k = (0.13, 0, 0.03), is weak: its Kane energy 2|p|²/m is 0.43 eV, as a mean over polarisations. The first transition at that point whose mean Kane energy is 1 eV or more lies 1.31 eV higher.", "Some polarisation reaches 1 per μm at 2.08 eV, and at 2.21 eV all of them do, a spread of 0.13 eV. The first polarisation lies at 21° from c and the last at 16° from a, 85° apart.", "Up to 9 eV, the mean ε₂, smoothed by 0.1 eV, has 5 peaks, of which the lowest in energy and the most prominent are 3.4 at 2.3 eV, 6.2 at 4.8 eV, 6.2 at 6.7 eV and 6.0 at 7.4 eV.", "Light of 589 nm lies above the direct gap, so the index there is the real part of a complex one, which we haven't tested and which can change fast with the wavelength. The mean index doesn't rise from 656 nm to 486, where it is 2.60 and 2.29, so it has no Abbe number.", "The mean indices, the absorption, its onsets and the efficiency are from n and k averaged over the three principal polarisations, whose permittivities are the eigenvalues of the complex tensor. The electronic permittivity is the mean of those eigenvalues in the static limit, and so needn't be the mean index squared. At 589 nm the three polarisations have indices of 2.52, 2.81 and 3.62, and coefficients 4πk/λ of 0.26, 0.37 and 13 per μm. The onsets that are given for single polarisations are for linear ones, which needn't be these. Where the polarisations differ much, a real film or powder can be far from their mean, depending on its grains' size and orientation.", "Sunlight (AM1.5G) offers 13.3 mA/cm² above the band gap of 2.06 eV, of which a film 500 nm thick on a mirror, with no reflection at its front, absorbs 12.9. With only the radiative loss of a perfect absorber with that gap, a film's efficiency would be 20.9%."]}, "run_times": {"this_property": ["HSE06 single point with band energies (44 atoms, 6 k-points, bands at 3 k-points): 36 s on 32 vCPUs (AMD EPYC).", "r²SCAN+rVV10 single point with independent-particle optics (44 atoms, 12 k-points, 533 bands, k·p interpolation between the k-points): 60 s on 16 vCPUs (AMD EPYC).", "r²SCAN+rVV10 single point with independent-particle optics (44 atoms, 12 k-points, 1 k-point for the optics, 84 empty bands): 43 s on 16 vCPUs (AMD EPYC).", "Together these used 47 vCPU-minutes."]}}